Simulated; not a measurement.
{"material": "amorphous HfO₂", "defect": "W in place of Hf", "method": "These results are calculated by density functional theory, in the hybrid HSE06 unless a key names another functional. The film is modelled by 6 periodic cells, with no surface, which were chosen from 12 for a low energy and a wide gap. First the learned potential PET-MAD-S 1.6 quenched them from the melt at about 70 K/ps, with springs to keep hot anions from pairing. r²SCAN then aged each by keeping whichever of over 100 local disturbances lowered it, and r²SCAN+rVV10 relaxed it to zero stress. Plain r²SCAN then relaxed its atoms once more. Each site is a random Hf atom of a cell. The film only relaxes about the defect, and isn't melted or annealed with it, so an impurity that was there during growth may be bonded otherwise. Our plane-wave PAW DFT code relaxed each charge at fixed volume and spin, first in r²SCAN (500 eV) from distorted starts and from the neighbouring charges' structures, and then in HSE06 (450 eV) from the best of those, at Γ. Spin–orbit coupling and zero-point motion are left out. Charged cells have Kumagai and Oba's correction, and vertical levels that of Gake et al., both in our own code, with the film's dielectric constants from perturbation theory in r²SCAN, at Γ in one to three of its cells.", "known_error": "In our tests, mostly on vacancies, H and main-group guests in oxides and nitrides, a site's thermodynamic level in HSE06 moved by 0.05 eV in VASP at the same structures (root mean square), by 0.2 in a cell four times as large, and by 0.2 with 60% more starts, which moved a mean of six sites by 0.1. Most hardly moved, and a few by 1 eV or more. Those starts moved HSE06's vertical levels by 0.4 eV, and formation energies in both HSE06 and r²SCAN by 0.2, apart from two sites in Si₃N₄. Where we compared them, HSE06's gaps of such cells lay from about 1.5 eV under measured ones (SiO₂ and AlN) to about 1 over (Nb₂O₅), so whether a level near an edge is in a real film's gap isn't settled.", "check_against_measurements": "In HSE06, eleven vertical levels in amorphous oxides were 0.9 eV from measured absorption, photoemission and detrapping energies (root mean square), which misses our bar of 0.6, though an absorption also has the attraction that these leave out. The error in a change was 1.2 eV, against 2.1 for predicting none. HSE06's thermodynamic levels in two silicate glasses failed against redox potentials in melts: under 80% of pairs were in order, and changes were worse than predicting none. A melt compensates each charge and these cells don't, and the errors follow the defect's charge, by about 1 eV for each unit.", "definitions": "A level is the Fermi level at which two relaxed charges are equal in energy, whatever barrier lies between them. A vertical level keeps the atoms of its first charge, and has no attraction between electron and hole. Each method's edges are its own highest filled and lowest empty levels of the same cell with nothing added. They can be tail states, and they and the film's own traps can lie on the miscoordinated atoms that a fast quench leaves. U is the level at which a charge gains an electron less that at which it loses one. It is given only at sites where every carrier is on or beside the defect, and the spin on the W changes in both steps with no bond between anions made or broken, so its mean needn't be the difference of the mean levels. A carrier counts as spread if under about half of it lies in a sphere of 15 atoms' volume. So small a cell can't hold a shallow, hydrogen-like state. A state with no unpaired electron is spin-restricted. Each method has its own state of each charge, which is the lowest that it found, except that one with a spread carrier has to be 0.7 eV lower to count, and one with a carrier trapped elsewhere 0.5 eV. Charges that weren't tried can be lower, as the film itself can trap further carriers. A bond is any contact within 0.45 Å of the covalent radii's sum that no third atom bridges at over 80°. Formation energies have the Fermi level at the method's own valence edge, and exchange atoms with bcc W and hcp Hf. They leave out what the glass itself gained, where undoing the defect shows a gain. If the W held all the change, its formal valence would be the charge plus 4. An atom's spin or share is that in its Voronoi cell.", "charges_tried": ["+2", "+1", "0", "−1"], "site": "6 of 6", "place_angstrom": [1.15, 5.49, 5.66], "bonds_of_the_Hf_that_was_there_in_r2scan": "O at 2.01, O at 2.02, O at 2.07, O at 2.07, O at 2.08, O at 2.15, O at 2.71 Å", "the_host_cells_atoms_by_number_of_bonds_in_r2scan": {"Hf": {"5": 1, "6": 12, "7": 19, "8": 4}, "O": {"2": 3, "3": 42, "4": 25, "5": 2}}, "structure_before_relaxing_made_from_the_r2scan_host": {"lattice_angstrom": [[11.318, 0.218, -0.187], [0.216, 10.967, -0.018], [-0.187, -0.018, 10.689]], "positions_angstrom": {"Hf1": [10.1, 7.27, 6.88], "Hf2": [10.08, 7.34, -0.16], "Hf3": [4.22, 4.71, 1.27], "Hf4": [3.18, 8.56, 7.41], "Hf5": [4.3, 5.72, 5.97], "Hf6": [0.74, 1.91, 9.26], "Hf7": [3.31, 7.65, 10.53], "Hf8": [9.92, 6.94, 3.65], "Hf9": [4.31, 1.42, 3.61], "Hf10": [8.03, 4.73, 6.18], "Hf11": [7.99, 10.23, 10.1], "Hf12": [1.18, 5.61, 9.34], "Hf13": [7.8, 1.91, 4.42], "Hf14": [5.63, 3.45, 8.88], "Hf15": [8.94, 9.8, 5.06], "Hf16": [10.22, 3.78, 3.94], "Hf17": [-0.33, 9.79, 8.67], "Hf18": [8.78, 4.35, 9.51], "Hf19": [6.71, 10.39, 2.45], "Hf20": [6.57, 7.14, 8.35], "Hf21": [2.04, 3.28, 3.38], "Hf22": [1.45, 6.5, 2.17], "Hf23": [7.9, 4.55, 2.11], "Hf24": [3.75, 8.6, 3.21], "Hf25": [6.62, 7.55, 4.53], "Hf26": [10.22, 2.08, 1.03], "Hf27": [1.9, 0.21, 1.03], "Hf28": [3.78, 1.9, 6.77], "Hf29": [4.54, -0.04, 9.56], "Hf30": [0.54, 1.5, 5.99], "Hf31": [6.94, 7.34, 1.05], "Hf32": [6.18, 10.42, 6.59], "Hf33": [1.08, 9.06, 5.13], "Hf34": [10.05, 9.96, 1.89], "Hf35": [8.76, 1.84, 7.6], "O36": [9.69, 5.17, 2.56], "O37": [3.11, 9.21, 5.15], "O38": [9.78, 5.43, 5.28], "O39": [1.72, 8.12, 3.36], "O40": [7.88, 0.41, 6.14], "O41": [3.01, 9.28, 1.21], "O42": [3.91, 9.16, 9.28], "O43": [-0.02, 0.03, 1.91], "O44": [1.46, 3.71, 9.03], "O45": [4.67, 6.93, 7.61], "O46": [5.22, 1.12, 5.49], "O47": [6.82, 5.11, 8.75], "O48": [8.09, 9.11, 1.48], "O49": [5.84, 8.35, 2.53], "O50": [0.67, 3.43, 5.29], "O51": [7.43, 2.56, 8.99], "O52": [6.85, 9.63, 4.55], "O53": [2.89, 4.73, 4.82], "O54": [10.83, 1.2, 7.48], "O55": [6.56, 8.44, 6.69], "O56": [8.64, 3.49, 0.59], "O57": [6.64, 10.46, 8.54], "O58": [4.18, 3.32, 2.84], "O59": [8.41, 6.46, 7.53], "O60": [6.31, 1.42, 3.07], "O61": [10.65, 7.96, 8.67], "O62": [4.65, 7.15, 4.48], "O63": [10.56, 7.67, 1.81], "O64": [8.84, 0.55, 0.82], "O65": [4.28, 10.51, 7.26], "O66": [7.81, 4.04, 4.18], "O67": [8.43, 6.07, 0.42], "O68": [6.09, 5.48, 1.71], "O69": [6.28, 10.68, 0.41], "O70": [13.85, 1.58, 2.38], "O71": [8.97, 2.56, 2.78], "O72": [8.68, 7.77, 5.19], "O73": [9.27, 3.87, 7.57], "O74": [4.69, 10.48, 3.01], "O75": [0.48, 5.53, 3.71], "O76": [0.31, 5.68, 7.47], "O77": [3.1, 5.57, 10.33], "O78": [8.67, 10.98, 3.39], "O79": [-0.68, 5.29, -0.74], "O80": [1.95, 1.55, 7.47], "O81": [4.43, 3.86, 7.11], "O82": [10.03, 2.55, 9.59], "O83": [2.17, 4.61, 1.87], "O84": [4.95, 3.51, 10.67], "O85": [4.87, 1.65, 8.45], "O86": [10.4, 9.15, 3.78], "O87": [9.76, 2.22, 5.3], "O88": [2.78, 1.97, 4.98], "O89": [3.51, 6.84, 1.9], "O90": [2.57, 6.8, 6.28], "O91": [0.65, 10.94, 4.84], "O92": [10.21, 9.42, -0.15], "O93": [1.0, 6.91, 0.3], "O94": [5.38, 7.29, 10.3], "O95": [8.98, 0.03, 8.69], "O96": [7.32, 2.83, 6.29], "O97": [11.37, 7.46, 5.24], "O98": [12.01, 2.19, 11.05], "O99": [2.2, 7.41, 8.86], "O100": [10.13, 9.39, 6.61], "O101": [0.15, 2.76, 2.81], "O102": [7.8, 8.15, 9.74], "O103": [3.03, 0.9, 10.38], "O104": [7.86, 6.76, 3.06], "O105": [1.33, 9.34, 7.2], "O106": [0.72, -0.22, 9.83], "O107": [6.39, 5.84, 5.77], "W108": [1.15, 5.49, 5.66]}}, "gap_in_hse06_ev": 5.61, "gap_in_r2scan_ev": 4.49, "levels": [{"charges": "+2/+1", "above_valence_edge_in_hse06_ev": 3.11, "below_conduction_edge_in_hse06_ev": 2.5, "above_valence_edge_in_r2scan_ev": 2.48}, {"charges": "+1/0", "above_valence_edge_in_hse06_ev": 3.68, "below_conduction_edge_in_hse06_ev": 1.93, "above_valence_edge_in_r2scan_ev": 2.97}, {"charges": "0/−1", "above_valence_edge_in_hse06_ev": 4.3, "below_conduction_edge_in_hse06_ev": 1.31, "above_valence_edge_in_r2scan_ev": 3.48}], "vertical_levels": [{"from_charge": "+2", "to_charge": "+1", "above_valence_edge_in_hse06_ev": 4.17, "below_conduction_edge_in_hse06_ev": 1.44}, {"from_charge": "+1", "to_charge": "+2", "above_valence_edge_in_hse06_ev": 2.07, "below_conduction_edge_in_hse06_ev": 3.55}, {"from_charge": "+1", "to_charge": "0", "above_valence_edge_in_hse06_ev": 4.78, "below_conduction_edge_in_hse06_ev": 0.83}, {"from_charge": "0", "to_charge": "+1", "above_valence_edge_in_hse06_ev": 2.57, "below_conduction_edge_in_hse06_ev": 3.04}, {"from_charge": "0", "to_charge": "−1", "above_valence_edge_in_hse06_ev": 5.38, "below_conduction_edge_in_hse06_ev": 0.23}, {"from_charge": "−1", "to_charge": "0", "above_valence_edge_in_hse06_ev": 3.11, "below_conduction_edge_in_hse06_ev": 2.5}], "u_by_charge_in_hse06_ev": {"+1": 0.57, "0": 0.62}, "gained_by_the_glass_itself_in_hse06_ev": 0.12, "gained_by_the_glass_itself_in_r2scan_ev": 0.16, "states_in_hse06": [{"charge": "+2", "unpaired_electrons": 0, "lowest_of_the_charges_tried_at_fermi_levels": "below 3.11 eV", "formation_energy_in_r2scan_ev": 0.71, "correction_included_in_hse06_ev": 0.19, "bonds_of_the_added_W": "O at 1.85, O at 1.87, O at 1.88, O at 1.89, O at 1.92, O at 2.11 Å", "unpaired_electrons_tried_in_either_method": [0], "starts": {"HSE06": 1, "r²SCAN": 8}, "largest_force_ev_per_angstrom": 0.022, "relaxed_positions_of_atoms_that_moved_over_0.15_angstrom": {"Hf5": [4.38, 5.8, 6.14], "Hf6": [0.9, 1.85, 9.26], "Hf9": [4.18, 1.39, 3.69], "Hf14": [5.76, 3.37, 8.94], "Hf16": [10.2, 3.8, 4.1], "Hf21": [1.85, 2.82, 2.35], "Hf27": [1.83, -0.08, 0.9], "Hf28": [3.66, 2.4, 6.66], "Hf29": [4.44, 0.03, 9.45], "O36": [9.87, 5.18, 2.63], "O42": [3.66, 9.25, 9.38], "O46": [5.0, 1.26, 5.61], "O50": [0.47, 3.61, 5.71], "O53": [2.83, 4.4, 5.75], "O57": [6.58, 10.64, 8.55], "O58": [3.92, 3.25, 2.72], "O65": [4.32, 10.32, 7.34], "O70": [13.97, 1.2, 2.2], "O74": [4.71, 10.42, 3.21], "O75": [0.82, 5.42, 3.92], "O81": [4.76, 4.07, 7.24], "O82": [10.16, 2.55, 9.67], "O83": [2.02, 4.64, 1.57], "O85": [4.65, 1.76, 8.34], "O88": [2.55, 1.91, 4.9], "O90": [2.48, 6.74, 6.11], "O93": [1.13, 7.0, 0.28], "O98": [12.08, 2.28, 11.22], "O99": [2.26, 7.28, 8.78], "O101": [0.1, 2.53, 3.15], "O103": [2.79, 0.91, 10.21], "O106": [0.57, -0.22, 9.86], "W108": [1.22, 5.37, 5.75]}}, {"charge": "+1", "unpaired_electrons": 1, "carriers": "on or beside the defect", "lowest_of_the_charges_tried_at_fermi_levels": "above 3.11 eV and below 3.68 eV", "formation_energy_in_r2scan_ev": 3.19, "correction_included_in_hse06_ev": 0.01, "bonds_of_the_added_W": "O at 1.85, O at 1.91, O at 1.92, O at 1.94, O at 2.04, O at 2.16 Å", "atoms_with_most_spin": [{"atom": "W108", "spin": 0.69}], "unpaired_electrons_tried_in_either_method": [1], "starts": {"HSE06": 1, "r²SCAN": 9}, "largest_force_ev_per_angstrom": 0.015, "relaxed_positions_of_atoms_that_moved_over_0.15_angstrom": {"Hf5": [4.38, 5.79, 6.17], "Hf6": [0.92, 1.84, 9.26], "Hf9": [4.17, 1.41, 3.67], "Hf14": [5.81, 3.35, 8.95], "Hf16": [10.16, 3.76, 4.17], "Hf18": [8.94, 4.3, 9.46], "Hf21": [1.82, 2.91, 2.34], "Hf23": [8.03, 4.63, 2.14], "Hf27": [1.83, -0.06, 0.92], "Hf28": [3.69, 2.41, 6.67], "Hf30": [0.67, 1.49, 5.91], "O36": [9.9, 5.18, 2.71], "O38": [9.63, 5.5, 5.33], "O42": [3.74, 9.23, 9.35], "O46": [5.04, 1.29, 5.58], "O47": [6.97, 5.07, 8.8], "O50": [0.42, 3.52, 5.66], "O51": [7.58, 2.45, 8.99], "O53": [2.91, 4.29, 5.91], "O57": [6.59, 10.63, 8.54], "O58": [3.89, 3.31, 2.73], "O63": [10.69, 7.55, 1.84], "O65": [4.31, 10.34, 7.32], "O67": [8.56, 6.18, 0.52], "O70": [13.94, 1.27, 2.19], "O74": [4.68, 10.44, 3.18], "O75": [1.2, 5.3, 3.84], "O76": [0.48, 5.67, 7.38], "O77": [3.26, 5.57, 10.23], "O81": [4.88, 4.06, 7.25], "O82": [10.18, 2.55, 9.67], "O83": [2.02, 4.64, 1.4], "O85": [4.69, 1.75, 8.35], "O88": [2.58, 1.87, 4.92], "O93": [1.12, 6.99, 0.25], "O97": [11.39, 7.27, 5.11], "O98": [12.09, 2.29, 11.21], "O100": [10.24, 9.32, 6.47], "O101": [0.02, 2.59, 3.04], "O103": [2.79, 0.9, 10.21], "O106": [0.57, -0.24, 9.87], "O107": [6.43, 5.97, 5.89], "W108": [1.33, 5.35, 5.69]}}, {"charge": "0", "unpaired_electrons": 2, "carriers": "on or beside the defect", "lowest_of_the_charges_tried_at_fermi_levels": "above 3.68 eV and below 4.30 eV", "formation_energy_in_r2scan_ev": 6.16, "bonds_of_the_added_W": "O at 1.95, O at 1.99, O at 1.99, O at 2.01, O at 2.10, O at 2.15 Å", "atoms_with_most_spin": [{"atom": "W108", "spin": 1.4}], "other_minima": [{"uncorrected_energy_over_this_in_hse06_ev": 0.47, "unpaired_electrons": 0}], "unpaired_electrons_tried_in_either_method": [0, 2], "starts": {"HSE06": 2, "r²SCAN": 15}, "largest_force_ev_per_angstrom": 0.038, "relaxed_positions_of_atoms_that_moved_over_0.15_angstrom": {"Hf2": [10.26, 7.33, -0.13], "Hf5": [4.37, 5.8, 6.17], "Hf6": [0.92, 1.86, 9.27], "Hf9": [4.14, 1.44, 3.66], "Hf14": [5.81, 3.35, 8.96], "Hf16": [10.2, 3.74, 4.15], "Hf18": [8.94, 4.32, 9.45], "Hf21": [1.78, 3.01, 2.4], "Hf27": [1.82, -0.01, 0.94], "Hf28": [3.68, 2.44, 6.67], "Hf29": [4.44, 0.03, 9.45], "Hf30": [0.68, 1.46, 5.92], "O36": [9.85, 5.16, 2.71], "O38": [9.62, 5.48, 5.31], "O42": [3.74, 9.24, 9.38], "O46": [5.04, 1.31, 5.58], "O47": [6.96, 5.07, 8.82], "O50": [0.44, 3.45, 5.63], "O51": [7.58, 2.45, 9.0], "O53": [3.01, 4.29, 5.77], "O56": [8.74, 3.61, 0.58], "O57": [6.59, 10.68, 8.54], "O58": [3.87, 3.34, 2.73], "O60": [6.16, 1.43, 3.13], "O63": [10.74, 7.45, 1.88], "O65": [4.31, 10.32, 7.32], "O67": [8.57, 6.22, 0.5], "O70": [13.9, 1.34, 2.21], "O71": [8.82, 2.65, 2.77], "O74": [4.65, 10.46, 3.17], "O75": [1.14, 5.01, 3.69], "O76": [0.46, 5.69, 7.4], "O77": [3.29, 5.58, 10.19], "O81": [4.85, 4.09, 7.31], "O82": [10.18, 2.55, 9.64], "O83": [2.04, 4.62, 1.29], "O85": [4.68, 1.76, 8.34], "O86": [10.29, 9.08, 3.7], "O87": [9.67, 2.1, 5.28], "O88": [2.57, 1.84, 4.94], "O91": [0.53, 10.82, 4.84], "O92": [10.1, 9.36, -0.05], "O97": [11.39, 7.23, 5.06], "O98": [12.08, 2.32, 11.21], "O100": [10.28, 9.29, 6.44], "O101": [-0.04, 2.52, 2.98], "O102": [7.66, 8.25, 9.7], "O103": [2.79, 0.91, 10.21], "O106": [0.56, -0.24, 9.88], "O107": [6.44, 5.99, 5.93], "W108": [1.37, 5.33, 5.64]}}, {"charge": "−1", "unpaired_electrons": 1, "carriers": "on or beside the defect", "lowest_of_the_charges_tried_at_fermi_levels": "above 4.30 eV", "formation_energy_in_r2scan_ev": 9.64, "correction_included_in_hse06_ev": 0.17, "bonds_of_the_added_W": "O at 1.96, O at 2.02, O at 2.05, O at 2.10, O at 2.12, O at 2.16 Å", "atoms_with_most_spin": [{"atom": "W108", "spin": 0.81}], "other_minima": [{"uncorrected_energy_over_this_in_hse06_ev": 0.13, "unpaired_electrons": 3}], "unpaired_electrons_tried_in_either_method": [1, 3], "starts": {"HSE06": 2, "r²SCAN": 13}, "largest_force_ev_per_angstrom": 0.02, "relaxed_positions_of_atoms_that_moved_over_0.15_angstrom": {"Hf4": [3.13, 8.6, 7.56], "Hf5": [4.11, 5.87, 6.0], "Hf28": [3.73, 2.1, 6.74], "O37": [3.07, 9.56, 4.85], "O42": [3.88, 9.18, 9.42], "O53": [2.9, 4.88, 4.62], "O65": [4.3, 10.34, 7.32], "O74": [4.73, 10.52, 2.86], "O90": [2.47, 7.21, 6.08], "O91": [0.51, 10.88, 4.94], "W108": [1.34, 5.53, 5.72]}}]}